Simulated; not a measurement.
{"formula": "KOsBr6", "space_group": "C2/c", "property": "magnetic ordering temperature, exchange couplings and magnons", "method": {"name": "r²SCAN+rVV10 fit to collinear orders' energies, with a classical Monte Carlo", "program": "The DFT code and UppASD 6.0.2", "known_error": "On insulators in our tests, it came within a quarter of the measured ordering temperature for 8 of 17, and was mostly too high."}, "notes": ["The couplings are from the energies of collinear orders, with the relaxed crystal held. 14 runs were made, in cells of up to 32 atoms. The k-meshes have 24 to 48 points.", "The magnons are from linear spin-wave theory without anisotropy.", "The Curie–Weiss temperature is much rougher than an ordering temperature, and can have the wrong sign where couplings compete.", "A coupling's neighbours are the number of such pairs that an atom of its first site has, on average.", "With the same couplings, quantum spins S would have mean-field and Curie–Weiss temperatures (S + 1)/S times as large as these classical ones.", "The values leave out spin–orbit coupling.", "The remaining notes are on the crystal's structure and ground state.", "Without a U, the gap in r²SCAN+rVV10 of a compound with moments on an open d shell can be several times too narrow.", "With spin–orbit coupling a gap in r²SCAN+rVV10 is usually too narrow, so it needn't be nearer the real one than the gap without.", "The magnetic orders were compared without spin–orbit coupling, which is strong on Os, and can change which is lowest.", "r²SCAN+rVV10 can choose the wrong magnetic order, or give one to a crystal that really has none."], "caution": "The crystal's structure or ground state is in some doubt; see the notes after the results.", "structure": {"cell": {"a": 10.134, "b": 8.699, "c": 11.292, "beta": 95.31}, "sites": [["K", "4e", 0, 0.5124, 0.25], ["Os", "4c", 0.25, 0.25, 0], ["Br", "8f", 0.0255, 0.1758, 0.9197], ["Br", "8f", 0.1846, 0.4763, 0.5088], ["Br", "8f", 0.1893, 0.2054, 0.2052]], "relaxed_in": "r²SCAN+rVV10", "starting_structure": "a calculated one from the Alexandria database"}, "values": {"neel_temperature_K": 60, "mean_field_temperature_K": 97, "curie_weiss_temperature_K": -149, "model_keeps_the_order": true, "magnon_bandwidth_meV": 21, "fastest_magnon_speed_km_per_s": 14, "slowest_magnon_speed_km_per_s": 2.8, "mean_spins_with_what_they_induce_μB": {"Os": 3.0}, "chief_couplings": [{"pair": "Os–Os", "distance_Å": 6.68, "neighbours": 2, "spins": "opposed", "J_meV": -6.79}, {"pair": "Os–Os", "distance_Å": 6.68, "neighbours": 2, "spins": "opposed", "J_meV": -4.82}, {"pair": "Os–Os", "distance_Å": 7.13, "neighbours": 4, "spins": "opposed", "J_meV": -2.17}, {"pair": "Os–Os", "distance_Å": 7.23, "neighbours": 2, "spins": "parallel", "J_meV": -2.83}, {"pair": "Os–Os", "distance_Å": 7.93, "neighbours": 2, "spins": "parallel", "J_meV": -0.33}, {"pair": "Os–Os", "distance_Å": 8.7, "neighbours": 2, "spins": "parallel", "J_meV": -0.19}]}, "ground_state": {"method": "r²SCAN+rVV10", "program": "dft", "energy_above_hull_meV_per_atom": 0, "magnetic_order": "antiferromagnetic"}, "notes_on_the_results": {"notes": ["They are fitted to E = −Σ J e·e over pairs of unit vectors, so a positive J favours parallel spins. There are 6 couplings, out to 8.7 Å, which take in those of longer bonds. The fit misses the energies by 0.10 meV per spin, where those energies span 32 meV per spin.", "All of one atom's couplings add up to: Os +25.2 meV. In such a sum each counts as positive where it favours this order. In the model, parallel spins lie 32 meV per spin above this order, with the structure held.", "In the model this order is stable against every small turn, so no spiral, canting or other order lies lower.", "The remaining notes are on the crystal's structure and ground state.", "The ground state's band edges weren't searched for again with spin–orbit coupling, so its gap with that may be too wide."]}, "run_times": {"this_property": ["r²SCAN+rVV10 single point, 14 runs (spin-polarised): from 11 s (16 atoms, 48 k-points) to 62 s (32 atoms, 24 k-points) on 16 vCPUs (Intel Xeon), summing to 7.5 min.", "UppASD, classical Heisenberg Monte Carlo temperature scan with the model's ground state and spin waves (4 spins and 28 couplings per cell, supercells of some thousands of spins): 35 s on 16 vCPUs (AMD EPYC).", "Together these used 2.1 vCPU-hours."]}}